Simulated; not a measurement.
{"material": "amorphous SiO₂/largely crystalline HfO₂ with an oxide layer of 50% Ce and 50% Gd", "family": "dipole layers between amorphous silica and largely crystalline hafnia", "design": {"dopant": "Ce", "codopant": "Gd", "share": 50}, "added_cations_1e14_per_cm2": {"Ce": 3.63, "Gd": 3.63}, "method": "Learned potentials made this structure. NEP89 quenched the two films, and PET-MAD relaxed them, and then, with every mass set to 25 u, melted the middle of the stack at 5000 K, held it at 3200 K for 4.5 ps, cooled it to 1400 K in 9 ps and then to 100 K, and relaxed it. r²SCAN in VASP at 420 eV (PAW, Γ point, dipole correction) then relaxed it for up to 12 steps, towards 0.12 eV/Å. Atoms tagged 0 stayed where the potentials put them, and those tagged 2 moved as one body. A threshold shift is the vacuum step of a blank, which is the same stack with a layer of HfO₂, less this stack's. The learned potential is poor for open 4f shells, so it melted Y in place of Gd, and only the DFT relaxation tells the two apart. There Gd is trivalent, with its 4f electrons held in the core, so their levels are left out of the gap. Our DFT code has no PAW file of Eu, Gd or Yb with 4f in the core, so VASP calculated these cells. The undoped ones are our DFT code's.", "check_against_measurements": "This method missed its check: for six elements, differences between mean shifts were 0.32 V off, where 0.25 was allowed and predicting no change gives 0.44. That supports a large change's direction, and not its size. The other quantities are unchecked. No measured shift was compared for Ce. Measured with Gd alone, in other stacks: about −0.35 V from a cap of unknown dose, though +0.11 V without the gate's silicon overlayer (Caraveo-Frescas et al., Applied Physics Letters, 2012).", "limits": "There is no silicon channel, gate metal or fixed charge, and the layer was put at the interface by hand. The potentials have no explicit long-range electrostatics. PET-MAD's energies favour large dipoles more than r²SCAN's do, so it probably exaggerates differences between layers. The slab's free faces can set its gap. The melt's height is fixed by an assumed volume for each oxide, which the added thickness mostly repeats.", "note": "This is one small glass. Its step scatters from glass to glass by 0.6 to 1.2 V, depending on the layer, so only the mean of many is a prediction. A state's shares are of its weight inside VASP's PAW spheres, and another division would give other shares.", "zero_of_the_shifts": "The blank only adds HfO₂ to HfO₂, which should shift nothing, yet its vacuum step lies 0.26 ± 0.05 V from that of the stack with no layer, for an unknown cause. So the zero of these shifts is unsure by about that much, and those from the blank were mostly more negative than the measured ones.", "threshold_shift_of_all_cells_V": {"mean": -0.372, "standard_error": 0.061, "cells": 125, "mean_from_the_stack_with_no_layer": -0.116}, "r2SCAN": {"vacuum_step_hafnia_less_silica_eV": -0.105, "slab_gap_eV": 1.612, "highest_filled_state_shares": {"O": 0.95, "Si": 0.0, "Hf": 0.05, "Ce": 0.0, "Gd": 0.0}, "lowest_empty_state_shares": {"O": 0.01, "Si": 0.0, "Hf": 0.0, "Ce": 0.99, "Gd": 0.0}, "threshold_shift_V": -1.514, "largest_force_left_eV_per_angstrom": 0.197, "dopants": {"Ce": {"effective_coordination_number": 3.84, "oxygen_bond_angstrom": 2.143, "share_of_its_oxygens_on_Si": 0.53, "share_of_its_oxygens_on_Hf": 0.4}, "Gd": {"effective_coordination_number": 5.87, "oxygen_bond_angstrom": 2.291, "share_of_its_oxygens_on_Si": 0.4, "share_of_its_oxygens_on_Hf": 0.6}}, "Si_O_Si_bridges": 40, "oxygens_on_one_Si": 16, "O_O_bonds": 0}, "structure_from_the_learned_potentials": {"cell_angstrom": [10.5, 10.5, 30.0], "elements": "O O O O O O Si Si O Si Si O Si Si O O O Si O O O O O Si O Si O O O O O O Si O O Si Si Si O Si O O O O Si O O O Si O O Si Si Si O Si O O O Si O Si O O O Si O O O Si O O O Hf O Hf O O Hf O O O O O Hf Hf O O O O O O Hf O Hf O O O O Hf O O O O O O Hf Hf Hf Hf O O Hf O O O Hf Hf O O O Hf O O O Hf Hf Hf O Hf O O O Hf Hf O O Hf O O O O O Hf O O O Ce O Ce O Gd Ce O O O Gd O O O Gd O O Gd Ce O", "tags": "0100101101011100000011111000011001011101100101010000111000100011111111112112211222121222121121121111222111121211222221222121222221211211121121111111111111111111111111", "positions_angstrom": [[6.141, 8.973, 7.754], [2.423, 3.549, 13.305], [9.391, 1.949, 9.514], [10.166, 5.298, 6.708], [0.823, 7.593, 10.207], [6.963, 2.756, 8.866], [8.387, 3.237, 9.669], [9.501, 9.245, 15.665], [1.742, 6.793, 5.936], [4.078, 8.591, 10.964], [8.683, 5.002, 7.314], [8.995, 0.349, 11.713], [9.009, 4.621, 12.206], [1.349, 3.708, 16.441], [5.403, 3.307, 6.908], [3.148, 7.397, 8.112], [1.824, 9.548, 8.437], [3.17, 6.574, 6.708], [3.683, 3.306, 8.886], [4.172, 9.455, 9.503], [8.222, 3.592, 11.205], [0.582, 6.223, 18.427], [4.733, 9.756, 14.406], [3.212, 3.305, 10.449], [4.069, 4.549, 11.044], [0.199, 6.823, 6.458], [8.494, 9.266, 7.03], [4.538, 7.1, 5.979], [6.724, 8.22, 5.458], [6.476, 1.653, 11.874], [3.648, 1.872, 11.014], [7.877, 6.436, 7.092], [0.592, 8.653, 9.024], [1.66, 3.587, 10.759], [10.077, 9.801, 9.507], [9.088, 0.424, 10.089], [0.312, 6.834, 11.571], [3.445, 10.243, 15.288], [7.638, 0.006, 9.268], [5.779, 9.114, 13.376], [6.56, 6.223, 16.125], [3.407, 5.007, 6.959], [8.854, 4.558, 8.887], [1.511, 5.827, 12.093], [5.357, 8.448, 6.397], [4.468, 7.107, 10.547], [4.016, 9.436, 6.739], [2.108, 9.431, 15.011], [8.147, 7.855, 6.248], [7.968, 3.675, 6.628], [6.979, 1.038, 6.921], [7.304, 10.127, 7.741], [2.036, 2.121, 14.046], [5.134, 5.64, 10.46], [8.47, 1.613, 14.254], [4.506, 4.257, 7.875], [0.11, 7.644, 7.86], [5.345, 5.358, 8.788], [3.826, 10.348, 16.845], [3.329, 9.028, 8.187], [9.567, 7.525, 5.48], [6.842, 2.643, 7.256], [10.36, 3.856, 12.701], [9.607, 9.822, 14.129], [2.748, 8.848, 11.726], [8.5, 0.295, 13.331], [6.319, 5.555, 11.521], [10.436, 7.904, 12.648], [5.292, 9.375, 11.776], [1.37, 4.224, 12.251], [9.508, 5.875, 11.301], [1.311, 1.152, 13.043], [10.38, 3.848, 24.54], [4.848, 6.599, 17.097], [10.376, 0.654, 20.759], [10.378, 0.038, 23.014], [5.128, 9.42, 22.727], [1.097, 2.574, 15.308], [5.182, 6.981, 20.397], [5.128, 6.698, 22.528], [5.129, 4.169, 22.718], [6.876, 3.849, 24.537], [1.299, 5.232, 15.903], [8.628, 9.424, 22.722], [5.16, 1.551, 20.433], [6.878, 5.287, 23.008], [10.381, 6.654, 24.48], [10.376, 1.405, 24.491], [6.859, 0.271, 20.95], [1.627, 9.419, 22.723], [10.392, 5.583, 20.865], [3.284, 5.548, 20.764], [1.627, 7.946, 24.111], [3.397, 0.24, 20.846], [3.416, 4.213, 19.139], [8.629, 4.174, 22.726], [10.432, 3.53, 17.285], [10.46, 8.166, 20.474], [6.755, 2.768, 20.645], [1.733, 7.002, 16.724], [5.136, 1.448, 22.53], [8.628, 6.701, 22.525], [3.375, 9.094, 24.542], [9.97, 10.461, 16.63], [3.429, 8.113, 20.318], [1.832, 0.494, 18.845], [6.946, 4.154, 19.21], [1.628, 2.7, 24.116], [8.585, 7.082, 20.335], [5.128, 7.948, 24.114], [7.337, 3.387, 17.29], [1.433, 3.463, 19.633], [10.38, 5.285, 23.008], [3.379, 6.652, 24.483], [1.633, 6.696, 22.526], [10.376, 9.096, 24.538], [3.378, 0.033, 23.013], [3.445, 9.684, 18.86], [6.878, 6.655, 24.482], [6.879, 9.097, 24.54], [8.629, 1.453, 22.53], [1.811, 1.627, 20.468], [1.63, 4.166, 22.721], [8.885, 3.206, 19.622], [3.38, 3.846, 24.539], [3.379, 5.284, 23.009], [8.627, 7.951, 24.11], [5.13, 2.701, 24.112], [3.381, 1.404, 24.483], [8.426, 1.456, 20.474], [1.624, 1.446, 22.533], [8.648, 8.209, 18.546], [5.094, 3.042, 18.712], [6.878, 0.039, 23.015], [10.297, 4.487, 19.134], [5.858, 7.526, 13.588], [6.825, 8.057, 20.421], [8.629, 2.7, 24.117], [6.726, 0.908, 16.491], [3.527, 2.764, 20.648], [6.883, 1.406, 24.491], [6.92, 5.528, 20.892], [2.752, 3.393, 17.264], [1.603, 7.04, 20.156], [8.139, 4.976, 13.526], [5.239, 3.858, 15.203], [7.17, 9.895, 13.391], [8.683, 1.94, 16.454], [1.807, 8.418, 18.343], [6.107, 5.445, 13.787], [10.392, 7.885, 15.996], [8.58, 6.739, 16.842], [5.501, 1.004, 10.512], [5.103, 8.168, 18.268], [3.056, 5.98, 18.066], [3.346, 1.377, 14.794], [10.417, 9.744, 18.799], [7.995, 8.756, 16.058], [5.357, 5.526, 18.893], [5.178, 0.302, 18.896], [6.909, 9.652, 18.012], [8.497, 0.583, 18.672], [3.5, 7.182, 15.835], [1.226, 9.52, 13.066], [5.086, 2.317, 16.507], [8.434, 5.624, 18.789]]}, "structure_after_r2SCAN": {"cell_angstrom": [10.5, 10.5, 30.0], "elements": "O O O O O O Si Si O Si Si O Si Si O O O Si O O O O O Si O Si O O O O O O Si O O Si Si Si O Si O O O O Si O O O Si O O Si Si Si O Si O O O Si O Si O O O Si O O O Si O O O Hf O Hf O O Hf O O O O O Hf Hf O O O O O O Hf O Hf O O O O Hf O O O O O O Hf Hf Hf Hf O O Hf O O O Hf Hf O O O Hf O O O Hf Hf Hf O Hf O O O Hf Hf O O Hf O O O O O Hf O O O Ce O Ce O Gd Ce O O O Gd O O O Gd O O Gd Ce O", "tags": "0100101101011100000011111000011001011101100101010000111000100011111111112112211222121222121121121111222111121211222221222121222221211211121121111111111111111111111111", "positions_angstrom": [[6.141, 8.973, 7.754], [2.503, 3.668, 13.163], [9.391, 1.949, 9.514], [10.166, 5.298, 6.708], [0.837, 7.648, 10.235], [6.963, 2.756, 8.866], [8.391, 3.241, 9.69], [9.563, 9.62, 15.552], [1.742, 6.793, 5.936], [4.158, 8.628, 10.968], [8.683, 5.002, 7.314], [9.036, 0.432, 11.653], [9.026, 4.687, 12.223], [1.473, 4.174, 16.227], [5.403, 3.307, 6.908], [3.148, 7.397, 8.112], [1.824, 9.548, 8.437], [3.17, 6.574, 6.708], [3.683, 3.306, 8.886], [4.172, 9.455, 9.503], [8.278, 3.636, 11.219], [0.75, 6.703, 18.179], [4.734, 9.962, 14.205], [3.194, 3.356, 10.444], [4.061, 4.601, 11.005], [0.199, 6.823, 6.458], [8.494, 9.266, 7.03], [4.538, 7.1, 5.979], [6.724, 8.22, 5.458], [6.573, 1.72, 11.622], [3.628, 1.919, 11.018], [7.877, 6.436, 7.092], [0.592, 8.653, 9.024], [1.64, 3.686, 10.686], [10.077, 9.801, 9.507], [9.083, 0.433, 10.053], [0.308, 6.915, 11.602], [3.509, 10.449, 15.145], [7.638, 0.006, 9.268], [5.862, 9.313, 13.271], [6.629, 6.504, 15.964], [3.407, 5.007, 6.959], [8.854, 4.558, 8.887], [1.534, 5.932, 12.067], [5.357, 8.448, 6.397], [4.55, 7.146, 10.562], [4.016, 9.436, 6.739], [2.174, 9.574, 14.984], [8.147, 7.855, 6.248], [7.968, 3.675, 6.628], [6.979, 1.038, 6.921], [7.304, 10.127, 7.741], [2.046, 2.306, 13.967], [5.167, 5.66, 10.45], [8.559, 1.903, 14.077], [4.506, 4.257, 7.875], [0.11, 7.644, 7.86], [5.345, 5.358, 8.788], [3.976, 10.641, 16.662], [3.329, 9.028, 8.187], [9.567, 7.525, 5.48], [6.842, 2.643, 7.256], [10.405, 3.96, 12.698], [9.632, 10.066, 13.99], [2.842, 8.884, 11.754], [8.533, 0.541, 13.232], [6.358, 5.541, 11.497], [10.446, 7.986, 12.687], [5.388, 9.486, 11.664], [1.387, 4.336, 12.183], [9.507, 5.959, 11.322], [1.253, 1.32, 13.033], [10.535, 4.396, 24.266], [4.973, 7.082, 16.936], [10.543, 1.185, 20.512], [10.533, 0.587, 22.741], [5.284, 9.969, 22.454], [1.182, 2.929, 15.21], [5.346, 7.486, 20.16], [5.283, 7.247, 22.255], [5.284, 4.717, 22.445], [7.032, 4.398, 24.264], [1.472, 5.684, 15.642], [8.783, 9.972, 22.448], [5.302, 2.09, 20.183], [7.033, 5.836, 22.735], [10.536, 7.203, 24.206], [10.531, 1.954, 24.218], [7.007, 0.798, 20.644], [1.782, 9.967, 22.449], [10.539, 6.101, 20.613], [3.424, 6.059, 20.507], [1.783, 8.495, 23.838], [3.562, 0.767, 20.601], [3.555, 4.709, 18.906], [8.784, 4.722, 22.452], [10.538, 4.075, 17.059], [10.649, 8.655, 20.26], [6.902, 3.285, 20.395], [1.886, 7.479, 16.461], [5.291, 1.996, 22.257], [8.783, 7.249, 22.252], [3.53, 9.643, 24.268], [10.075, 10.886, 16.41], [3.578, 8.613, 20.13], [2.026, 1.0, 18.605], [7.097, 4.654, 18.98], [1.783, 3.248, 23.843], [8.766, 7.574, 20.106], [5.283, 8.496, 23.841], [7.536, 3.834, 17.106], [1.571, 3.963, 19.4], [10.536, 5.834, 22.735], [3.534, 7.2, 24.21], [1.788, 7.244, 22.252], [10.532, 9.644, 24.265], [3.533, 0.581, 22.74], [3.587, 10.145, 18.691], [7.033, 7.204, 24.209], [7.034, 9.645, 24.267], [8.784, 2.002, 22.257], [1.965, 2.145, 20.216], [1.785, 4.715, 22.448], [9.045, 3.733, 19.418], [3.535, 4.394, 24.265], [3.534, 5.833, 22.735], [8.783, 8.499, 23.837], [5.285, 3.25, 23.839], [3.536, 1.952, 24.21], [8.593, 1.998, 20.229], [1.78, 1.995, 22.26], [8.867, 8.653, 18.355], [5.232, 3.546, 18.471], [7.034, 0.587, 22.742], [10.453, 4.998, 18.908], [6.014, 7.74, 13.481], [6.99, 8.574, 20.127], [8.784, 3.249, 23.844], [6.871, 1.309, 16.343], [3.671, 3.282, 20.4], [7.038, 1.954, 24.217], [7.069, 6.064, 20.637], [2.865, 3.856, 17.065], [1.772, 7.532, 19.93], [8.187, 5.049, 13.558], [5.335, 3.993, 15.027], [7.172, 10.203, 13.355], [8.819, 2.394, 16.245], [1.999, 8.885, 18.113], [6.142, 5.615, 13.779], [10.484, 8.282, 15.84], [8.703, 7.084, 16.618], [5.431, 1.076, 10.383], [5.22, 8.636, 18.118], [3.198, 6.466, 17.831], [3.348, 1.56, 14.673], [10.607, 10.228, 18.59], [8.06, 9.143, 15.966], [5.493, 6.003, 18.686], [5.261, 0.88, 18.599], [7.089, 10.08, 18.003], [8.694, 1.116, 18.444], [3.689, 7.529, 15.586], [1.254, 9.655, 12.991], [5.122, 2.48, 16.443], [8.591, 6.099, 18.592]]}, "run_times": ["melt and quench of 2 cells with the learned potential PET-MAD, 64 runs (166 atoms): 2,301 to 6,951 s each on 4 vCPUs (AMD EPYC, Intel Xeon).", "r²SCAN relaxation in VASP, 128 runs (166 atoms): 1,410 to 22,341 s each on 16 vCPUs (AMD EPYC, Intel Xeon).", "HSE06 single point in VASP, 4 runs (166 atoms): 1,555 to 2,785 s each on 16 vCPUs (AMD EPYC, Intel Xeon)."]}